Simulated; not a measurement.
{"formula": "CoCrI6", "space_group": "C2/c", "property": "electric field gradients and quadrupole couplings", "method": {"name": "r²SCAN+U+rVV10 (U = 2.3 eV on Co and 1 eV on Cr)", "program": "dft", "known_error": "In our tests on 74 crystals, none a known magnet or with a U, 83 quadrupole couplings lay typically 10% from the measured ones, but small ones can be far off, and in four salts with nearly degenerate d orbitals Fe's Mössbauer splittings were mostly 1.6 to 3 times too large."}, "notes": ["The gradients are for atoms at rest. Vzz is the tensor's principal value of largest size. A coupling is the size of eQVzz/h, for the isotope's tabulated quadrupole moment Q (Stone, IAEA, INDC(NDS)-0833, 2021). A site's number counts its element's sites in the structure's order.", "Spin–orbit coupling is left out, which can move the gradients at and beside I. In our tests it moved some heavy elements' by next to nothing, and Bi's in Bi₂Se₃ by over half.", "The gradients are those of the magnetic state, whose order, uneven filling of the orbitals or slight distortion can give a site a gradient or an asymmetry that the structure's symmetry forbids. Where it makes a site's atoms differ, the largest is given. An NQR line leaves out the hyperfine field of that order, which would split it.", "The remaining notes are on the crystal's structure and ground state.", "r²SCAN+U+rVV10 can choose the wrong magnetic order, or give one to a crystal that really has none."], "caution": "Some of these results are doubtful; see the notes after them.", "values": {"sites": {"Co": {"Vzz_1e21_V_per_m2": 8.36, "asymmetry": 0.06, "isotope": "59Co", "quadrupole_coupling_size_MHz": 84.9, "highest_NQR_line_MHz": 18.2}, "Cr": {"Vzz_1e21_V_per_m2": 0.15, "asymmetry": 0.5, "isotope": "53Cr", "quadrupole_coupling_size_MHz": 0.559, "highest_NQR_line_MHz": 0.291}, "I1": {"Vzz_1e21_V_per_m2": -34.2, "asymmetry": 0.31, "Vzz_axis": "at 89° to its shortest bond (to Cr)", "isotope": "127I", "quadrupole_coupling_size_MHz": 569, "highest_NQR_line_MHz": 168}, "I2": {"Vzz_1e21_V_per_m2": -34.3, "asymmetry": 0.36, "Vzz_axis": "at 90° to its shortest bond (to Cr)", "isotope": "127I", "quadrupole_coupling_size_MHz": 570, "highest_NQR_line_MHz": 167}, "I3": {"Vzz_1e21_V_per_m2": -35.1, "asymmetry": 0.39, "Vzz_axis": "at 88° to its shortest bond (to Cr)", "isotope": "127I", "quadrupole_coupling_size_MHz": 584, "highest_NQR_line_MHz": 170}}}, "structure": {"cell": {"a": 6.834, "b": 12.035, "c": 13.027, "beta": 91.21}, "sites": [["Co", "4e", 0, 0.1694, 0.25], ["Cr", "4e", 0, 0.5004, 0.25], ["I", "8f", 0.1538, 0.3366, 0.3721], ["I", "8f", 0.1759, 0.006, 0.3691], ["I", "8f", 0.1731, 0.3402, 0.8709]], "relaxed_in": "r²SCAN+U+rVV10 (U = 2.3 eV on Co and 1 eV on Cr)", "starting_structure": "a guess, made by putting other elements into another crystal's structure, and relaxing or resizing it with learned potentials"}, "ground_state": {"method": "r²SCAN+U+rVV10", "program": "dft", "energy_above_hull_meV_per_atom": 72, "magnetic_order": "ferromagnetic"}, "notes_on_the_results": {"notes": ["By Löwdin's projections, I1's p orbital along the axis of Vzz holds 1.89 electrons, and the two across it 1.69 each on average; I2's p orbital along the axis of Vzz holds 1.89 electrons, and the two across it 1.68 each on average; I3's p orbital along the axis of Vzz holds 1.90 electrons, and the two across it 1.69 each on average. These counts move charge from anions to cations, so they compare only between sites with like neighbours, and to about 0.03 electron. In our tests such counts followed large changes of a gradient, but not always those of about 10%.", "At Co and Cr, a coarser mesh of k-points may change the gradient by up to a quarter, or by 0.04 × 10²¹ V/m² where it is small.", "The remaining notes are on the crystal's structure and ground state.", "The electrons with a U may settle in several states, and this is the lowest that a search found in this cell.", "The crystal comes out as a metal with its U, which suits insulators: a U favours moments, and an order of charges or orbitals that would open a gap can be missed."]}, "run_times": {"this_property": ["r²SCAN+U+rVV10 single point with electric field gradients, 2 runs (16 atoms, spin-polarised): 3.0 min (160 k-points) and 6.0 min (360 k-points) on 16 vCPUs (Intel Xeon).", "r²SCAN+U+rVV10 single point (16 atoms, 160 k-points, spin-polarised): 3.8 min on 16 vCPUs (Intel Xeon).", "Together these used 3.4 vCPU-hours."]}}